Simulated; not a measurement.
{"formula": "ZrAg2", "space_group": "Cmcm", "property": "orbital make-up of the electronic states", "method": {"name": "r²SCAN, with Löwdin's projections of the states", "program": "our DFT code", "known_error": "In our tests on 61 crystals, our DFT code and VASP agreed within 0.05 eV on a centre and 1 point on a share nine times in ten, but another choice of orbitals often changes a share by 10 to 60% of itself, and typically moves a centre by 0.1 eV, or by 0.3 for an early metal's d and 0.7 for a metal's p."}, "notes": ["Our DFT code projects the states on free atoms' orbitals, made orthogonal by Löwdin's method, and our own script averages over energy, so counts and shares are approximate.", "A shell's centre is the mean energy of the middle 80% of its filled states, over all its element's atoms, and its marks are the means around their 10% and 90% points. Its count includes its share of the bonds, so a formally empty shell has one too.", "Energies are from the Fermi level, and states are counted down to −12 eV, or −17 for Zr 4d. A shell may have gaps between its marks, so its centre is a mean and needn't be a level. Weight in a distant band can pull a mark far out, and the centre too.", "Densities of states are of both spins, and are converged to about 5%, except beside narrow peaks and in dips. Those at the Fermi level are averaged over about 0.1 eV, so beside a steep edge they take in its tail.", "The rest of the states lies in shells that aren't named, such as most elements' outer s, or in no orbital, as between the atoms. Most metals' empty p shells aren't projected on, so their neighbours' counts and shares take in part of that weight.", "The remaining notes are on the crystal's structure and ground state.", "r²SCAN can give a metal moments that are too large, or that the real one lacks, and can choose the wrong order."], "caution": "The crystal's structure or ground state is in some doubt; see the notes after the results.", "values": {"filled_shells": {"Zr 4d": {"electrons_per_atom": 3.2, "centre_eV": -2.18, "lower_mark_eV": -6.0, "upper_mark_eV": -0.5}, "Ag 4d": {"electrons_per_atom": 9.7, "centre_eV": -5.52, "lower_mark_eV": -6.5, "upper_mark_eV": -4.5}}, "states_at_the_fermi_level_per_eV_per_atom": 0.29, "mean_states_per_eV_per_atom_in_ranges_from_the_fermi_level": {"−1.5 to 0 eV": 0.49, "−0.3 to 0 eV": 0.33, "0 to 0.3 eV": 0.32, "0 to 1.5 eV": 0.83}, "shares_at_the_fermi_level_percent": {"Zr 4d": 68, "Ag 4d": 7, "the rest": 25}, "states_at_the_fermi_level_per_eV_per_atom_of_its_element": {"Zr 4d": 0.58, "Ag 4d": 0.03}}, "structure": {"cell": {"a": 8.955, "b": 5.091, "c": 4.952}, "sites": [["Zr", "4c", 0, 0.2035, 0.25], ["Ag", "8g", 0.1716, 0.6925, 0.25]], "relaxed_in": "r²SCAN", "starting_structure": "a calculated one from the Alexandria database"}, "ground_state": {"method": "r²SCAN", "program": "our DFT code", "energy_above_hull_meV_per_atom": 27, "magnetic_order": "antiferromagnetic"}, "notes_on_the_results": {"notes": ["Within 1.5 eV of the Fermi level the density of states, per eV and atom and averaged over about 0.1 eV, is highest (1.48) at +1.05 eV. Within 1.5 eV of the Fermi level it is lowest (0.29) at the Fermi level.", "The remaining notes are on the crystal's structure and ground state.", "Another structure of this formula, one from Alexandria in space group P6/mmm, lies 7 meV per atom below the crystal."]}, "run_times": {"this_property": ["Our DFT code, r²SCAN single point with density of states (12 atoms, 196 k-points, 1,352-point k-mesh for the density of states, spin-polarised): 38 s on 16 vCPUs (AMD EPYC)."]}}